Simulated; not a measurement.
{"formula": "Y2Pt3AlSi4", "space_group": "P-4m2", "property": "electric field gradients and quadrupole couplings", "method": {"name": "r²SCAN", "program": "dft", "known_error": "These runs use's own PAW data, which differ from the ground state's."}, "notes": ["The gradients are for atoms at rest. Vzz is the tensor's principal value of largest size. A coupling is the size of eQVzz/h, for the isotope's tabulated quadrupole moment Q (Stone, IAEA, INDC(NDS)-0833, 2021). A site's number counts its element's sites in the structure's order.", "Spin–orbit coupling is left out, which can move the gradients at and beside Pt. In our tests it moved some heavy elements' by next to nothing, and Bi's in Bi₂Se₃ by over half."], "caution": "Some of these results are doubtful; see the notes after them.", "structure": {"cell": {"a": 4.05, "c": 10.463}, "sites": [["Y", "2g", 0, 0.5, 0.2494], ["Pt", "1a", 0, 0, 0], ["Pt", "2g", 0, 0.5, 0.6271], ["Al", "1b", 0.5, 0.5, 0], ["Si", "1c", 0.5, 0.5, 0.5], ["Si", "1d", 0, 0, 0.5], ["Si", "2g", 0, 0.5, 0.8548]], "relaxed_in": "r²SCAN", "starting_structure": "a calculated one from the Alexandria database"}, "values": {"sites": {"Y": {"Vzz_1e21_V_per_m2": 4.68, "asymmetry": 0.05}, "Pt1": {"Vzz_1e21_V_per_m2": -13.6, "asymmetry": 0.0, "Vzz_axis": "along c"}, "Pt2": {"Vzz_1e21_V_per_m2": -7.0, "asymmetry": 0.31, "Vzz_axis": "along c (towards a neighbouring Si)"}, "Al": {"Vzz_1e21_V_per_m2": -1.88, "asymmetry": 0.0, "isotope": "27Al", "quadrupole_coupling_size_MHz": 6.66, "highest_NQR_line_MHz": 2.0}, "Si1": {"Vzz_1e21_V_per_m2": -2.56, "asymmetry": 0.0}, "Si2": {"Vzz_1e21_V_per_m2": -2.62, "asymmetry": 0.0}, "Si3": {"Vzz_1e21_V_per_m2": -0.79, "asymmetry": 0.82}}}, "ground_state": {"method": "r²SCAN", "program": "dft", "energy_above_hull_meV_per_atom": 9, "magnetic_order": "none"}, "notes_on_the_results": {"notes": ["By Löwdin's projections in the DFT code, Pt1's d orbitals hold 8.99 electrons, and dxy + dx²−y² − (dxz + dyz)/2 − dz² is +0.04, with z along the axis of Vzz; Pt2's d orbitals hold 8.93 electrons, and dxy + dx²−y² − (dxz + dyz)/2 − dz² is 0.00, with z along the axis of Vzz. These counts move charge from anions to cations, so they compare only between sites with like neighbours, and to about 0.03 electron. A positive imbalance makes Vzz more positive, but uneven p orbitals, which aren't counted, often outweigh it.", "The gradient at Pt1 and Pt2 is what is left of large parts that cancel.", "At Y, Al, Si1, Si2 and Si3, a coarser mesh of k-points may change the gradient by up to a quarter, or by 0.04 × 10²¹ V/m² where it is small.", "We haven't compared a gradient at Pt1 and Pt2 with measurement, so the known error doesn't cover it.", "Where the asymmetry is near 1, Vzz's sign and axis say little."]}, "run_times": {"this_property": ["r²SCAN single point with electric field gradients (10 atoms, 2,250 k-points): 2.1 min on 4 vCPUs (Intel Xeon).", "r²SCAN single point with electric field gradients on a coarser k-mesh as a check (10 atoms, 1,024 k-points): 32 s on 4 vCPUs (Intel Xeon).", "r²SCAN single point (10 atoms, 486 k-points): 27 s on 4 vCPUs (AMD EPYC).", "Together these used 12 vCPU-minutes."]}}